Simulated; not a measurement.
{"formula": "ZrCu6Al6", "space_group": "Immm", "property": "plasma frequency and Fermi velocity", "method": {"name": "r²SCAN", "program": "The DFT code and BoltzTraP2 26.3.1", "known_error": "In our tests on 28 metals, its plasma frequencies missed the measured ones by 13% in the median and were mostly too high, most of all in the magnets Fe and FeSn, at 1.7 and 2.6 times the measured."}, "notes": ["BoltzTraP2 interpolated the bands from 463 irreducible k-points. The sums over the Fermi surface are at 300 K, without spin–orbit coupling. The plasma frequency is Drude's, unscreened. All electrons are taken to have one mean free path λ, which isn't calculated. Correlations that make electrons heavier are left out."], "values": {"plasma_frequency_eV": 4.95, "rms_fermi_velocity_1e5_m_per_s": 6.2, "resistivity_times_mean_free_path_1e-16_ohm_m2": 13.8, "lowest_plasma_frequency_eV": 4.54, "highest_plasma_frequency_eV": 5.67, "resistivity_times_mean_free_path_along_best_axis_1e-16_ohm_m2": 10.6, "resistivity_times_mean_free_path_along_worst_axis_1e-16_ohm_m2": 17.5}, "structure": {"cell": {"a": 5.012, "b": 8.417, "c": 8.516}, "sites": [["Zr", "2a", 0, 0, 0], ["Cu", "4h", 0, 0.2653, 0.5], ["Cu", "8k", 0.25, 0.25, 0.25], ["Al", "4g", 0, 0.3434, 0], ["Al", "4i", 0, 0, 0.3444], ["Al", "4j", 0.5, 0, 0.1874]], "relaxed_in": "r²SCAN", "starting_structure": "a calculated one, made by putting other elements into a structure from the Materials Project or the Crystallography Open Database and relaxing it with the learned potential PET-OMat"}, "ground_state": {"method": "r²SCAN", "program": "dft", "energy_above_hull_meV_per_atom": 0, "magnetic_order": "none"}, "notes_on_the_results": {"notes": ["The plasma frequency is 5.67 eV along a, 4.54 along c and 4.54 along b, with a root mean square of 4.95. On their own k-mesh, these sums have 0.34 states per eV and atom at the Fermi level.", "The resistivity times λ is 10.6 × 10⁻¹⁶ Ω m² along a, 15.3 along c and 17.5 along b, with a harmonic mean of 13.8."]}, "run_times": {"this_property": ["r²SCAN single point with band energies, 5 runs (13 atoms, 256 k-points): from 10 s (bands at 72 k-points) to 20 s (bands at 320 k-points) on 16 vCPUs (AMD EPYC), summing to 72 s.", "BoltzTraP2, band interpolation and Boltzmann transport, 3 runs (13 atoms, 6 bands): from 6 s (200 irreducible k-points) to 10 s (463 irreducible k-points) on 4 vCPUs (AMD EPYC), summing to 23 s.", "Together these used 21 vCPU-minutes."]}}